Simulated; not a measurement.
{"material": "amorphous Tb₀.₈La₀.₂O₁.₅ on GaN", "family": "amorphous insulators on GaN and silicon carbide", "design": {"channel": "GaN", "host": "Tb", "guest": "La", "share": 0.2, "nitrogen": 0}, "what": "one periodic stack of amorphous Tb₀.₈La₀.₂O₁.₅ and GaN(0001), with two interfaces", "formula": "Ga120La8Tb32H18N120O69", "method": "Quenched from the melt with the learned potential PET-MAD, and partly relaxed in r²SCAN (our DFT code) with the channel's inner planes held. The barriers use this stack's line-up, HSE06 edges for the channel, and dielectric-dependent PBE0 edges for the vibrating glass. The channel is two mirrored halves, whose backs are capped with hydrogen and face each other across a gap.", "check_against_measurements": {"summary": "Barriers for holes were compared with 18 photoemission values from three groups, mostly of simple oxides on GaN. A change of insulator within one group's values was 0.63 eV off, against 1.03 eV for predicting no change, but among the metal oxides alone it was hardly better than predicting no change. Barriers for electrons failed the same check (1.6 eV off, no better than no change), and oxynitrides, the interface's own dipole and the other properties are unchecked.", "properties": {"barrier for holes": {"bar": "missed, with an error in a change of 0.63 eV, where 0.5 was allowed and predicting no change gives 1.03", "least_change_taken_as_resolved": "0.65 eV"}}, "failed": {"barrier for electrons": "an error in a change of 1.63 eV, against a bar of 0.50 and 1.60 for predicting no change"}}, "known_limit": "Against 12 measured cases on GaN and SiC, ten of this method's conduction edges were within about 0.8 eV, as often high as low. MgO's was about 3 eV too low, and that of an oxide of Al and Ti 1.5 eV too high. So a change in the barrier for electrons between insulators was no better than predicting none. Where our DFT code holds a lanthanide's 4f shell in the core, it uses pslibrary's PAW files with an added f projector. That projector was set by agreement with VASP, so a repeat in VASP isn't wholly independent.", "caveats": ["The learned potential treated Tb as Y. DFT has Tb with its 4f shell in the core, so the edges leave out any 4f levels.", "By our own rule, a cell is partly crystallised if its cations' strongest Bragg peak is over half a perfect crystal's. Glassy ones have 0.15 to 0.4 of it, and some lie between.", "The hybrid's gaps of these glasses can miss those of real films by about 2 eV either way. Silica's is 9.9 eV against a measured 8.9 (Afanas'ev and Stesmans, 2000), and MgO's barriers on GaN are 2.3 eV for holes and 0.1 for electrons, against a measured 1.2 and 2.8 (Supardan and colleagues, 2019)."], "quench_ps": 13.8, "partly_crystallised": false, "strongest_bragg_peak_of_the_cations": 0.269, "barriers_ev": {"electrons": 1.591, "holes": 0.586}, "r2scan_gap_at_one_k_point_ev": 2.233, "largest_force_left_ev_angstrom": 0.055, "structure_from_learned_potential": {"lattice_angstrom": [[9.567, 5.524, 0.0], [-9.567, 5.524, 0.0], [0.0, 0.0, 46.091]], "sites_fractional": [["Ga", 0.9924, 0.4843, 0.6101], ["Ga", 0.1632, 0.8358, 0.6067], ["Ga", 0.999, 0.0014, 0.6095], ["Ga", 0.1758, 0.3377, 0.6086], ["Ga", 0.3243, 0.6716, 0.6085], ["Ga", 0.3305, 0.1648, 0.6086], ["Ga", 0.5071, 0.4988, 0.6085], ["Ga", 0.6643, 0.8245, 0.6107], ["Ga", 0.4988, 0.9998, 0.5999], ["Ga", 0.6647, 0.3288, 0.6099], ["Ga", 0.8425, 0.6627, 0.6088], ["Ga", 0.8266, 0.1571, 0.608], ["N", 0.1553, 0.6611, 0.5948], ["N", 0.3327, 0.9999, 0.5933], ["N", 0.167, 0.1675, 0.5944], ["N", 0.341, 0.509, 0.5958], ["N", 0.4994, 0.8314, 0.5953], ["N", 0.4995, 0.3304, 0.5948], ["N", 0.6727, 0.6645, 0.5955], ["N", 0.8267, 0.9907, 0.595], ["N", 0.6659, 0.1658, 0.5935], ["N", 0.8313, 0.491, 0.5948], ["N", 0.9977, 0.8359, 0.594], ["N", 0.9997, 0.3241, 0.5952], ["Ga", 0.1643, 0.6653, 0.5524], ["Ga", 0.3315, 0.0004, 0.5508], ["Ga", 0.1662, 0.1666, 0.5524], ["Ga", 0.3345, 0.5009, 0.5527], ["Ga", 0.5006, 0.831, 0.5517], ["Ga", 0.5003, 0.333, 0.5526], ["Ga", 0.668, 0.6665, 0.5529], ["Ga", 0.8328, 0.9983, 0.5528], ["Ga", 0.6688, 0.1691, 0.5511], ["Ga", 0.8334, 0.499, 0.5527], ["Ga", 0.9987, 0.8339, 0.5521], ["Ga", 0.0005, 0.3326, 0.5527], ["N", 0.0, 0.5, 0.5385], ["N", 0.1667, 0.8333, 0.5385], ["N", 0.0, 0.0, 0.5385], ["N", 0.1667, 0.3333, 0.5385], ["N", 0.3333, 0.6667, 0.5385], ["N", 0.3333, 0.1667, 0.5385], ["N", 0.5, 0.5, 0.5385], ["N", 0.6667, 0.8333, 0.5385], ["N", 0.5, 0.0, 0.5385], ["N", 0.6667, 0.3333, 0.5385], ["N", 0.8333, 0.6667, 0.5385], ["N", 0.8333, 0.1667, 0.5385], ["Ga", 0.0, 0.5, 0.496], ["Ga", 0.1667, 0.8333, 0.496], ["Ga", 0.0, 0.0, 0.496], ["Ga", 0.1667, 0.3333, 0.496], ["Ga", 0.3333, 0.6667, 0.496], ["Ga", 0.3333, 0.1667, 0.496], ["Ga", 0.5, 0.5, 0.496], ["Ga", 0.6667, 0.8333, 0.496], ["Ga", 0.5, 0.0, 0.496], ["Ga", 0.6667, 0.3333, 0.496], ["Ga", 0.8333, 0.6667, 0.496], ["Ga", 0.8333, 0.1667, 0.496], ["N", 0.1667, 0.6667, 0.4822], ["N", 0.3333, 1.0, 0.4822], ["N", 0.1667, 0.1667, 0.4822], ["N", 0.3333, 0.5, 0.4822], ["N", 0.5, 0.8333, 0.4822], ["N", 0.5, 0.3333, 0.4822], ["N", 0.6667, 0.6667, 0.4822], ["N", 0.8333, 1.0, 0.4822], ["N", 0.6667, 0.1667, 0.4822], ["N", 0.8333, 0.5, 0.4822], ["N", 0.0, 0.8333, 0.4822], ["N", 1.0, 0.3333, 0.4822], ["Ga", 0.1667, 0.6667, 0.4397], ["Ga", 0.3333, 1.0, 0.4397], ["Ga", 0.1667, 0.1667, 0.4397], ["Ga", 0.3333, 0.5, 0.4397], ["Ga", 0.5, 0.8333, 0.4397], ["Ga", 0.5, 0.3333, 0.4397], ["Ga", 0.6667, 0.6667, 0.4397], ["Ga", 0.8333, 1.0, 0.4397], ["Ga", 0.6667, 0.1667, 0.4397], ["Ga", 0.8333, 0.5, 0.4397], ["Ga", 0.0, 0.8333, 0.4397], ["Ga", 1.0, 0.3333, 0.4397], ["N", 0.0, 0.5, 0.4258], ["N", 0.1667, 0.8333, 0.4258], ["N", 0.0, 0.0, 0.4258], ["N", 0.1667, 0.3333, 0.4258], ["N", 0.3333, 0.6667, 0.4258], ["N", 0.3333, 0.1667, 0.4258], ["N", 0.5, 0.5, 0.4258], ["N", 0.6667, 0.8333, 0.4258], ["N", 0.5, 0.0, 0.4258], ["N", 0.6667, 0.3333, 0.4258], ["N", 0.8333, 0.6667, 0.4258], ["N", 0.8333, 0.1667, 0.4258], ["Ga", 0.0, 0.5, 0.3833], ["Ga", 0.1667, 0.8333, 0.3833], ["Ga", 0.0, 0.0, 0.3833], ["Ga", 0.1667, 0.3333, 0.3833], ["Ga", 0.3333, 0.6667, 0.3833], ["Ga", 0.3333, 0.1667, 0.3833], ["Ga", 0.5, 0.5, 0.3833], ["Ga", 0.6667, 0.8333, 0.3833], ["Ga", 0.5, 0.0, 0.3833], ["Ga", 0.6667, 0.3333, 0.3833], ["Ga", 0.8333, 0.6667, 0.3833], ["Ga", 0.8333, 0.1667, 0.3833], ["N", 0.1667, 0.6667, 0.3695], ["N", 0.3333, 1.0, 0.3695], ["N", 0.1667, 0.1667, 0.3695], ["N", 0.3333, 0.5, 0.3695], ["N", 0.5, 0.8333, 0.3695], ["N", 0.5, 0.3333, 0.3695], ["N", 0.6667, 0.6667, 0.3695], ["N", 0.8333, 1.0, 0.3695], ["N", 0.6667, 0.1667, 0.3695], ["N", 0.8333, 0.5, 0.3695], ["N", 0.0, 0.8333, 0.3695], ["N", 1.0, 0.3333, 0.3695], ["H", 0.3333, 1.0, 0.3473], ["H", 0.1667, 0.1667, 0.3473], ["H", 0.3333, 0.5, 0.3473], ["H", 0.5, 0.8333, 0.3473], ["H", 0.6667, 0.6667, 0.3473], ["H", 0.6667, 0.1667, 0.3473], ["H", 0.8333, 0.5, 0.3473], ["H", 0.0, 0.8333, 0.3473], ["H", 1.0, 0.3333, 0.3473], ["Ga", 0.0027, 0.5033, 0.9996], ["Ga", 0.1723, 0.8356, 0.9975], ["Ga", 0.9998, 0.0018, 0.9974], ["Ga", 0.1674, 0.3317, 0.9986], ["Ga", 0.3358, 0.6722, 0.9996], ["Ga", 0.328, 0.1622, 0.9992], ["Ga", 0.5014, 0.4971, 0.9994], ["Ga", 0.6659, 0.8261, 0.0], ["Ga", 0.5102, 0.0048, 0.0025], ["Ga", 0.6656, 0.3324, 0.9992], ["Ga", 0.8353, 0.6673, 0.0084], ["Ga", 0.833, 0.1693, 0.0005], ["N", 0.168, 0.6695, 0.0136], ["N", 0.336, 0.9997, 0.0134], ["N", 0.1633, 0.1649, 0.0137], ["N", 0.335, 0.5014, 0.0124], ["N", 0.5039, 0.8324, 0.0147], ["N", 0.4972, 0.3298, 0.0135], ["N", 0.6655, 0.6611, 0.0154], ["N", 0.8321, 0.9989, 0.0129], ["N", 0.6724, 0.1741, 0.0156], ["N", 0.8335, 0.4989, 0.0141], ["N", 0.0041, 0.8362, 0.0124], ["N", 0.0027, 0.3359, 0.0134], ["Ga", 0.1672, 0.6674, 0.0559], ["Ga", 0.3336, 0.0003, 0.0559], ["Ga", 0.1664, 0.1669, 0.0559], ["Ga", 0.3332, 0.5001, 0.0555], ["Ga", 0.5003, 0.8328, 0.0566], ["Ga", 0.4995, 0.3325, 0.0559], ["Ga", 0.6644, 0.6658, 0.0577], ["Ga", 0.8334, 0.0, 0.0556], ["Ga", 0.6679, 0.1679, 0.0571], ["Ga", 0.8332, 0.4973, 0.0571], ["Ga", 0.0034, 0.8366, 0.0565], ["Ga", 0.0009, 0.3335, 0.0559], ["N", 0.0, 0.5, 0.0702], ["N", 0.1667, 0.8333, 0.0702], ["N", 0.0, 0.0, 0.0702], ["N", 0.1667, 0.3333, 0.0702], ["N", 0.3333, 0.6667, 0.0702], ["N", 0.3333, 0.1667, 0.0702], ["N", 0.5, 0.5, 0.0702], ["N", 0.6667, 0.8333, 0.0702], ["N", 0.5, 0.0, 0.0702], ["N", 0.6667, 0.3333, 0.0702], ["N", 0.8333, 0.6667, 0.0702], ["N", 0.8333, 0.1667, 0.0702], ["Ga", 0.0, 0.5, 0.1127], ["Ga", 0.1667, 0.8333, 0.1127], ["Ga", 0.0, 0.0, 0.1127], ["Ga", 0.1667, 0.3333, 0.1127], ["Ga", 0.3333, 0.6667, 0.1127], ["Ga", 0.3333, 0.1667, 0.1127], ["Ga", 0.5, 0.5, 0.1127], ["Ga", 0.6667, 0.8333, 0.1127], ["Ga", 0.5, 0.0, 0.1127], ["Ga", 0.6667, 0.3333, 0.1127], ["Ga", 0.8333, 0.6667, 0.1127], ["Ga", 0.8333, 0.1667, 0.1127], ["N", 0.1667, 0.6667, 0.1266], ["N", 0.3333, 1.0, 0.1266], ["N", 0.1667, 0.1667, 0.1266], ["N", 0.3333, 0.5, 0.1266], ["N", 0.5, 0.8333, 0.1266], ["N", 0.5, 0.3333, 0.1266], ["N", 0.6667, 0.6667, 0.1266], ["N", 0.8333, 1.0, 0.1266], ["N", 0.6667, 0.1667, 0.1266], ["N", 0.8333, 0.5, 0.1266], ["N", 0.0, 0.8333, 0.1266], ["N", 1.0, 0.3333, 0.1266], ["Ga", 0.1667, 0.6667, 0.169], ["Ga", 0.3333, 1.0, 0.169], ["Ga", 0.1667, 0.1667, 0.169], ["Ga", 0.3333, 0.5, 0.169], ["Ga", 0.5, 0.8333, 0.169], ["Ga", 0.5, 0.3333, 0.169], ["Ga", 0.6667, 0.6667, 0.169], ["Ga", 0.8333, 1.0, 0.169], ["Ga", 0.6667, 0.1667, 0.169], ["Ga", 0.8333, 0.5, 0.169], ["Ga", 0.0, 0.8333, 0.169], ["Ga", 1.0, 0.3333, 0.169], ["N", 0.0, 0.5, 0.1829], ["N", 0.1667, 0.8333, 0.1829], ["N", 0.0, 0.0, 0.1829], ["N", 0.1667, 0.3333, 0.1829], ["N", 0.3333, 0.6667, 0.1829], ["N", 0.3333, 0.1667, 0.1829], ["N", 0.5, 0.5, 0.1829], ["N", 0.6667, 0.8333, 0.1829], ["N", 0.5, 0.0, 0.1829], ["N", 0.6667, 0.3333, 0.1829], ["N", 0.8333, 0.6667, 0.1829], ["N", 0.8333, 0.1667, 0.1829], ["Ga", 0.0, 0.5, 0.2254], ["Ga", 0.1667, 0.8333, 0.2254], ["Ga", 0.0, 0.0, 0.2254], ["Ga", 0.1667, 0.3333, 0.2254], ["Ga", 0.3333, 0.6667, 0.2254], ["Ga", 0.3333, 0.1667, 0.2254], ["Ga", 0.5, 0.5, 0.2254], ["Ga", 0.6667, 0.8333, 0.2254], ["Ga", 0.5, 0.0, 0.2254], ["Ga", 0.6667, 0.3333, 0.2254], ["Ga", 0.8333, 0.6667, 0.2254], ["Ga", 0.8333, 0.1667, 0.2254], ["N", 0.1667, 0.6667, 0.2393], ["N", 0.3333, 1.0, 0.2393], ["N", 0.1667, 0.1667, 0.2393], ["N", 0.3333, 0.5, 0.2393], ["N", 0.5, 0.8333, 0.2393], ["N", 0.5, 0.3333, 0.2393], ["N", 0.6667, 0.6667, 0.2393], ["N", 0.8333, 1.0, 0.2393], ["N", 0.6667, 0.1667, 0.2393], ["N", 0.8333, 0.5, 0.2393], ["N", 0.0, 0.8333, 0.2393], ["N", 1.0, 0.3333, 0.2393], ["H", 0.3333, 1.0, 0.2614], ["H", 0.1667, 0.1667, 0.2614], ["H", 0.3333, 0.5, 0.2614], ["H", 0.5, 0.8333, 0.2614], ["H", 0.6667, 0.6667, 0.2614], ["H", 0.6667, 0.1667, 0.2614], ["H", 0.8333, 0.5, 0.2614], ["H", 0.0, 0.8333, 0.2614], ["H", 1.0, 0.3333, 0.2614], ["O", 0.8367, 0.18, 0.96], ["Tb", 0.9701, 0.7245, 0.7367], ["O", 0.9967, 0.5129, 0.96], ["O", 0.3138, 0.9112, 0.8235], ["O", 0.7966, 0.1336, 0.6471], ["O", 0.8428, 0.9719, 0.8496], ["O", 0.1876, 0.8407, 0.9574], ["Tb", 0.4429, 0.8129, 0.8085], ["La", 0.9479, 0.8401, 0.8677], ["O", 0.6514, 0.3016, 0.6493], ["Tb", 0.4642, 0.4678, 0.8711], ["Tb", 0.6622, 0.5907, 0.8068], ["Tb", 0.5782, 0.1998, 0.8087], ["O", 0.9901, 0.0019, 0.9576], ["O", 0.6188, 0.4463, 0.9001], ["O", 0.7168, 0.4177, 0.7952], ["O", 0.8421, 0.3348, 0.9002], ["O", 0.8412, 0.1421, 0.7026], ["O", 0.9208, 0.8261, 0.7], ["O", 0.5266, 0.5007, 0.6496], ["O", 0.2747, 0.8091, 0.8936], ["Tb", 0.3802, 0.5652, 0.6657], ["O", 0.5987, 0.0385, 0.785], ["Tb", 0.9237, 0.9984, 0.7289], ["O", 0.327, 0.3398, 0.9086], ["O", 0.7953, 0.843, 0.9038], ["O", 0.5371, 0.034, 0.7065], ["Tb", 0.7988, 0.9809, 0.9377], ["Tb", 0.7397, 0.676, 0.6763], ["O", 0.1253, 0.0806, 0.8731], ["Tb", 0.0094, 0.2135, 0.6683], ["O", 0.5867, 0.9733, 0.8421], ["Tb", 0.0995, 0.673, 0.6678], ["O", 0.3469, 0.6964, 0.9597], ["O", 0.4077, 0.7811, 0.7584], ["O", 0.1975, 0.816, 0.7086], ["O", 0.1952, 0.393, 0.8529], ["Tb", 0.7002, 0.6466, 0.9279], ["Tb", 0.69, 0.0805, 0.742], ["La", 0.3538, 0.9971, 0.7408], ["Tb", 0.2194, 0.6033, 0.8646], ["O", 0.6314, 0.7883, 0.6511], ["O", 0.388, 0.5828, 0.7109], ["O", 0.0183, 0.6127, 0.8534], ["O", 0.6732, 0.4737, 0.7013], ["O", 0.5571, 0.021, 0.9643], ["O", 0.6866, 0.7907, 0.9618], ["Tb", 0.8084, 0.4862, 0.8757], ["Tb", 0.617, 0.4027, 0.7493], ["O", 0.1092, 0.9667, 0.7449], ["O", 0.1788, 0.2244, 0.7976], ["Tb", 0.6761, 0.186, 0.9297], ["O", 0.6601, 0.3323, 0.9595], ["O", 0.8996, 0.657, 0.9079], ["O", 0.0053, 0.0341, 0.6486], ["Tb", 0.1498, 0.1394, 0.9257], ["Tb", 0.3943, 0.8929, 0.9365], ["La", 0.9331, 0.3761, 0.7821], ["Tb", 0.4771, 0.3032, 0.9345], ["O", 0.6896, 0.8681, 0.7173], ["O", 0.1659, 0.8636, 0.6453], ["O", 0.39, 0.2047, 0.715], ["O", 0.4648, 0.1123, 0.9129], ["Tb", 0.1034, 0.7303, 0.8133], ["O", 0.9889, 0.4546, 0.6502], ["O", 0.461, 0.4717, 0.7633], ["Tb", 0.6543, 0.9702, 0.6785], ["O", 0.1682, 0.5293, 0.9101], ["O", 0.7303, 0.6259, 0.8515], ["O", 0.1477, 0.4151, 0.7633], ["O", 0.0365, 0.88, 0.8209], ["O", 0.1029, 0.1678, 0.7055], ["Tb", 0.0841, 0.672, 0.9269], ["O", 0.8741, 0.6515, 0.6478], ["O", 0.3268, 0.1605, 0.6479], ["O", 0.7498, 0.6441, 0.7548], ["La", 0.1618, 0.0037, 0.6816], ["O", 0.624, 0.7738, 0.7944], ["Tb", 0.3484, 0.5283, 0.9354], ["O", 0.4393, 0.6786, 0.8498], ["La", 0.249, 0.26, 0.7496], ["O", 0.3041, 0.6921, 0.6483], ["O", 0.2066, 0.3698, 0.6485], ["O", 0.4624, 0.4409, 0.8243], ["La", 0.2389, 0.0995, 0.8256], ["O", 0.4307, 0.1847, 0.7758], ["Tb", 0.6287, 0.8369, 0.8741], ["Tb", 0.2812, 0.4467, 0.8084], ["O", 0.4704, 0.1897, 0.848], ["O", 0.7556, 0.3025, 0.7426], ["Tb", 0.4918, 0.3113, 0.6742], ["O", 0.0429, 0.6318, 0.77], ["O", 0.2277, 0.6184, 0.8129], ["O", 0.8686, 0.0886, 0.7651], ["O", 0.8796, 0.2379, 0.8227], ["La", 0.8101, 0.3546, 0.6887], ["Tb", 0.4408, 0.0039, 0.8699], ["Tb", 0.5592, 0.6944, 0.7479], ["O", 0.608, 0.9696, 0.9073], ["La", 0.2127, 0.6124, 0.7362], ["O", 0.5116, 0.4975, 0.959], ["Tb", 0.0031, 0.3493, 0.9335], ["Tb", 0.9993, 0.195, 0.8627], ["O", 0.3018, 0.1548, 0.9598], ["Tb", 0.7724, 0.0144, 0.8088], ["O", 0.1703, 0.3358, 0.9579], ["O", 0.5196, 0.6378, 0.9037], ["O", 0.9892, 0.5553, 0.7079], ["O", 0.9732, 0.1626, 0.9093]]}, "structure_after_r2scan": {"lattice_angstrom": [[9.567, 5.524, 0.0], [-9.567, 5.524, 0.0], [0.0, 0.0, 46.091]], "sites_fractional": [["Ga", 0.9911, 0.4837, 0.6108], ["Ga", 0.1624, 0.8369, 0.6071], ["Ga", 0.9978, 0.0027, 0.6093], ["Ga", 0.1764, 0.3388, 0.6087], ["Ga", 0.3228, 0.673, 0.6086], ["Ga", 0.3293, 0.1652, 0.6089], ["Ga", 0.5062, 0.4994, 0.6087], ["Ga", 0.6627, 0.8252, 0.6107], ["Ga", 0.4987, 0.0014, 0.6004], ["Ga", 0.6635, 0.3295, 0.6103], ["Ga", 0.8416, 0.6632, 0.6092], ["Ga", 0.8248, 0.1572, 0.6075], ["N", 0.1535, 0.6615, 0.5949], ["N", 0.3319, 0.0005, 0.5935], ["N", 0.1665, 0.1684, 0.5943], ["N", 0.3408, 0.5107, 0.5956], ["N", 0.4981, 0.8324, 0.5952], ["N", 0.4985, 0.3309, 0.5949], ["N", 0.6722, 0.6653, 0.5956], ["N", 0.8253, 0.991, 0.5947], ["N", 0.665, 0.1676, 0.5933], ["N", 0.8309, 0.4917, 0.5951], ["N", 0.9968, 0.8364, 0.5941], ["N", 0.9996, 0.3246, 0.5953], ["Ga", 0.1638, 0.6652, 0.5527], ["Ga", 0.3314, 0.0005, 0.5512], ["Ga", 0.1662, 0.1669, 0.5525], ["Ga", 0.3347, 0.5012, 0.5529], ["Ga", 0.5004, 0.8313, 0.5519], ["Ga", 0.5002, 0.3331, 0.5528], ["Ga", 0.6682, 0.6667, 0.5531], ["Ga", 0.8326, 0.9982, 0.5528], ["Ga", 0.6685, 0.1693, 0.5512], ["Ga", 0.8334, 0.499, 0.553], ["Ga", 0.9985, 0.8339, 0.5524], ["Ga", 0.0006, 0.3328, 0.5529], ["N", 0.0, 0.5, 0.5385], ["N", 0.1667, 0.8333, 0.5385], ["N", 0.0, 0.0, 0.5385], ["N", 0.1667, 0.3333, 0.5385], ["N", 0.3333, 0.6667, 0.5385], ["N", 0.3333, 0.1667, 0.5385], ["N", 0.5, 0.5, 0.5385], ["N", 0.6667, 0.8333, 0.5385], ["N", 0.5, 0.0, 0.5385], ["N", 0.6667, 0.3333, 0.5385], ["N", 0.8333, 0.6667, 0.5385], ["N", 0.8333, 0.1667, 0.5385], ["Ga", 0.0, 0.5, 0.496], ["Ga", 0.1667, 0.8333, 0.496], ["Ga", 0.0, 0.0, 0.496], ["Ga", 0.1667, 0.3333, 0.496], ["Ga", 0.3333, 0.6667, 0.496], ["Ga", 0.3333, 0.1667, 0.496], ["Ga", 0.5, 0.5, 0.496], ["Ga", 0.6667, 0.8333, 0.496], ["Ga", 0.5, 0.0, 0.496], ["Ga", 0.6667, 0.3333, 0.496], ["Ga", 0.8333, 0.6667, 0.496], ["Ga", 0.8333, 0.1667, 0.496], ["N", 0.1667, 0.6667, 0.4822], ["N", 0.3333, 1.0, 0.4822], ["N", 0.1667, 0.1667, 0.4822], ["N", 0.3333, 0.5, 0.4822], ["N", 0.5, 0.8333, 0.4822], ["N", 0.5, 0.3333, 0.4822], ["N", 0.6667, 0.6667, 0.4822], ["N", 0.8333, 1.0, 0.4822], ["N", 0.6667, 0.1667, 0.4822], ["N", 0.8333, 0.5, 0.4822], ["N", 0.0, 0.8333, 0.4822], ["N", 1.0, 0.3333, 0.4822], ["Ga", 0.1667, 0.6667, 0.4397], ["Ga", 0.3333, 1.0, 0.4397], ["Ga", 0.1667, 0.1667, 0.4397], ["Ga", 0.3333, 0.5, 0.4397], ["Ga", 0.5, 0.8333, 0.4397], ["Ga", 0.5, 0.3333, 0.4397], ["Ga", 0.6667, 0.6667, 0.4397], ["Ga", 0.8333, 1.0, 0.4397], ["Ga", 0.6667, 0.1667, 0.4397], ["Ga", 0.8333, 0.5, 0.4397], ["Ga", 0.0, 0.8333, 0.4397], ["Ga", 1.0, 0.3333, 0.4397], ["N", 0.0, 0.5, 0.4258], ["N", 0.1667, 0.8333, 0.4258], ["N", 0.0, 0.0, 0.4258], ["N", 0.1667, 0.3333, 0.4258], ["N", 0.3333, 0.6667, 0.4258], ["N", 0.3333, 0.1667, 0.4258], ["N", 0.5, 0.5, 0.4258], ["N", 0.6667, 0.8333, 0.4258], ["N", 0.5, 0.0, 0.4258], ["N", 0.6667, 0.3333, 0.4258], ["N", 0.8333, 0.6667, 0.4258], ["N", 0.8333, 0.1667, 0.4258], ["Ga", 0.0, 0.5, 0.3833], ["Ga", 0.1667, 0.8333, 0.3833], ["Ga", 0.0, 0.0, 0.3833], ["Ga", 0.1667, 0.3333, 0.3833], ["Ga", 0.3333, 0.6667, 0.3833], ["Ga", 0.3333, 0.1667, 0.3833], ["Ga", 0.5, 0.5, 0.3833], ["Ga", 0.6667, 0.8333, 0.3833], ["Ga", 0.5, 0.0, 0.3833], ["Ga", 0.6667, 0.3333, 0.3833], ["Ga", 0.8333, 0.6667, 0.3833], ["Ga", 0.8333, 0.1667, 0.3833], ["N", 0.1667, 0.6667, 0.3695], ["N", 0.3333, 1.0, 0.3695], ["N", 0.1667, 0.1667, 0.3695], ["N", 0.3333, 0.5, 0.3695], ["N", 0.5, 0.8333, 0.3695], ["N", 0.5, 0.3333, 0.3695], ["N", 0.6667, 0.6667, 0.3695], ["N", 0.8333, 1.0, 0.3695], ["N", 0.6667, 0.1667, 0.3695], ["N", 0.8333, 0.5, 0.3695], ["N", 0.0, 0.8333, 0.3695], ["N", 1.0, 0.3333, 0.3695], ["H", 0.3333, 1.0, 0.3473], ["H", 0.1667, 0.1667, 0.3473], ["H", 0.3333, 0.5, 0.3473], ["H", 0.5, 0.8333, 0.3473], ["H", 0.6667, 0.6667, 0.3473], ["H", 0.6667, 0.1667, 0.3473], ["H", 0.8333, 0.5, 0.3473], ["H", 0.0, 0.8333, 0.3473], ["H", 1.0, 0.3333, 0.3473], ["Ga", 0.0033, 0.5054, 0.9996], ["Ga", 0.173, 0.8368, 0.9973], ["Ga", 0.0002, 0.0039, 0.998], ["Ga", 0.1682, 0.3332, 0.9989], ["Ga", 0.3363, 0.6736, 0.0004], ["Ga", 0.3294, 0.1643, 0.9996], ["Ga", 0.5025, 0.499, 0.9997], ["Ga", 0.6669, 0.8279, 0.0003], ["Ga", 0.5127, 0.0055, 0.002], ["Ga", 0.6658, 0.3333, 0.9996], ["Ga", 0.8355, 0.669, 0.0079], ["Ga", 0.8342, 0.1717, 0.0006], ["N", 0.1684, 0.6712, 0.014], ["N", 0.3383, 0.0009, 0.0132], ["N", 0.1646, 0.1667, 0.0141], ["N", 0.3359, 0.5029, 0.0128], ["N", 0.5052, 0.8339, 0.015], ["N", 0.4983, 0.3316, 0.0138], ["N", 0.6662, 0.6629, 0.0157], ["N", 0.8325, 0.0011, 0.0133], ["N", 0.6729, 0.1749, 0.0157], ["N", 0.8339, 0.5005, 0.0141], ["N", 0.0049, 0.8377, 0.0126], ["N", 0.0038, 0.3381, 0.0136], ["Ga", 0.1671, 0.6676, 0.0559], ["Ga", 0.334, 0.0003, 0.0556], ["Ga", 0.1665, 0.1672, 0.0559], ["Ga", 0.3332, 0.5001, 0.0555], ["Ga", 0.5006, 0.8332, 0.0566], ["Ga", 0.4994, 0.3328, 0.0559], ["Ga", 0.6645, 0.666, 0.0576], ["Ga", 0.8333, 0.0005, 0.0556], ["Ga", 0.6677, 0.1678, 0.057], ["Ga", 0.8332, 0.4977, 0.0569], ["Ga", 0.0035, 0.8367, 0.0563], ["Ga", 0.001, 0.3339, 0.0558], ["N", 0.0, 0.5, 0.0702], ["N", 0.1667, 0.8333, 0.0702], ["N", 0.0, 0.0, 0.0702], ["N", 0.1667, 0.3333, 0.0702], ["N", 0.3333, 0.6667, 0.0702], ["N", 0.3333, 0.1667, 0.0702], ["N", 0.5, 0.5, 0.0702], ["N", 0.6667, 0.8333, 0.0702], ["N", 0.5, 0.0, 0.0702], ["N", 0.6667, 0.3333, 0.0702], ["N", 0.8333, 0.6667, 0.0702], ["N", 0.8333, 0.1667, 0.0702], ["Ga", 0.0, 0.5, 0.1127], ["Ga", 0.1667, 0.8333, 0.1127], ["Ga", 0.0, 0.0, 0.1127], ["Ga", 0.1667, 0.3333, 0.1127], ["Ga", 0.3333, 0.6667, 0.1127], ["Ga", 0.3333, 0.1667, 0.1127], ["Ga", 0.5, 0.5, 0.1127], ["Ga", 0.6667, 0.8333, 0.1127], ["Ga", 0.5, 0.0, 0.1127], ["Ga", 0.6667, 0.3333, 0.1127], ["Ga", 0.8333, 0.6667, 0.1127], ["Ga", 0.8333, 0.1667, 0.1127], ["N", 0.1667, 0.6667, 0.1266], ["N", 0.3333, 1.0, 0.1266], ["N", 0.1667, 0.1667, 0.1266], ["N", 0.3333, 0.5, 0.1266], ["N", 0.5, 0.8333, 0.1266], ["N", 0.5, 0.3333, 0.1266], ["N", 0.6667, 0.6667, 0.1266], ["N", 0.8333, 1.0, 0.1266], ["N", 0.6667, 0.1667, 0.1266], ["N", 0.8333, 0.5, 0.1266], ["N", 0.0, 0.8333, 0.1266], ["N", 1.0, 0.3333, 0.1266], ["Ga", 0.1667, 0.6667, 0.169], ["Ga", 0.3333, 1.0, 0.169], ["Ga", 0.1667, 0.1667, 0.169], ["Ga", 0.3333, 0.5, 0.169], ["Ga", 0.5, 0.8333, 0.169], ["Ga", 0.5, 0.3333, 0.169], ["Ga", 0.6667, 0.6667, 0.169], ["Ga", 0.8333, 1.0, 0.169], ["Ga", 0.6667, 0.1667, 0.169], ["Ga", 0.8333, 0.5, 0.169], ["Ga", 0.0, 0.8333, 0.169], ["Ga", 1.0, 0.3333, 0.169], ["N", 0.0, 0.5, 0.1829], ["N", 0.1667, 0.8333, 0.1829], ["N", 0.0, 0.0, 0.1829], ["N", 0.1667, 0.3333, 0.1829], ["N", 0.3333, 0.6667, 0.1829], ["N", 0.3333, 0.1667, 0.1829], ["N", 0.5, 0.5, 0.1829], ["N", 0.6667, 0.8333, 0.1829], ["N", 0.5, 0.0, 0.1829], ["N", 0.6667, 0.3333, 0.1829], ["N", 0.8333, 0.6667, 0.1829], ["N", 0.8333, 0.1667, 0.1829], ["Ga", 0.0, 0.5, 0.2254], ["Ga", 0.1667, 0.8333, 0.2254], ["Ga", 0.0, 0.0, 0.2254], ["Ga", 0.1667, 0.3333, 0.2254], ["Ga", 0.3333, 0.6667, 0.2254], ["Ga", 0.3333, 0.1667, 0.2254], ["Ga", 0.5, 0.5, 0.2254], ["Ga", 0.6667, 0.8333, 0.2254], ["Ga", 0.5, 0.0, 0.2254], ["Ga", 0.6667, 0.3333, 0.2254], ["Ga", 0.8333, 0.6667, 0.2254], ["Ga", 0.8333, 0.1667, 0.2254], ["N", 0.1667, 0.6667, 0.2393], ["N", 0.3333, 1.0, 0.2393], ["N", 0.1667, 0.1667, 0.2393], ["N", 0.3333, 0.5, 0.2393], ["N", 0.5, 0.8333, 0.2393], ["N", 0.5, 0.3333, 0.2393], ["N", 0.6667, 0.6667, 0.2393], ["N", 0.8333, 1.0, 0.2393], ["N", 0.6667, 0.1667, 0.2393], ["N", 0.8333, 0.5, 0.2393], ["N", 0.0, 0.8333, 0.2393], ["N", 1.0, 0.3333, 0.2393], ["H", 0.3333, 1.0, 0.2614], ["H", 0.1667, 0.1667, 0.2614], ["H", 0.3333, 0.5, 0.2614], ["H", 0.5, 0.8333, 0.2614], ["H", 0.6667, 0.6667, 0.2614], ["H", 0.6667, 0.1667, 0.2614], ["H", 0.8333, 0.5, 0.2614], ["H", 0.0, 0.8333, 0.2614], ["H", 1.0, 0.3333, 0.2614], ["O", 0.8409, 0.1871, 0.9606], ["Tb", 0.9635, 0.7276, 0.7364], ["O", 0.9989, 0.5204, 0.9604], ["O", 0.3128, 0.9085, 0.8269], ["O", 0.7894, 0.132, 0.6461], ["O", 0.8532, 0.9864, 0.8492], ["O", 0.1874, 0.843, 0.9574], ["Tb", 0.4455, 0.8207, 0.8081], ["La", 0.9533, 0.8449, 0.8666], ["O", 0.6468, 0.3012, 0.6495], ["Tb", 0.4579, 0.4747, 0.871], ["Tb", 0.6587, 0.5974, 0.8069], ["Tb", 0.6042, 0.214, 0.8101], ["O", 0.9903, 0.0073, 0.9587], ["O", 0.6165, 0.4514, 0.8993], ["O", 0.717, 0.4331, 0.7937], ["O", 0.8454, 0.3471, 0.901], ["O", 0.8321, 0.1438, 0.7021], ["O", 0.9168, 0.8306, 0.6992], ["O", 0.5243, 0.5003, 0.6494], ["O", 0.2759, 0.8122, 0.8939], ["Tb", 0.3802, 0.5694, 0.6657], ["O", 0.5933, 0.0385, 0.7857], ["Tb", 0.9148, 0.0039, 0.7273], ["O", 0.3246, 0.3439, 0.9093], ["O", 0.8028, 0.8525, 0.9038], ["O", 0.5284, 0.0444, 0.7043], ["Tb", 0.797, 0.9844, 0.9381], ["Tb", 0.7338, 0.6773, 0.6763], ["O", 0.1332, 0.0856, 0.8742], ["Tb", 0.0034, 0.2202, 0.6671], ["O", 0.5934, 0.9775, 0.8418], ["Tb", 0.0945, 0.673, 0.6684], ["O", 0.3477, 0.7001, 0.961], ["O", 0.415, 0.8001, 0.7568], ["O", 0.1883, 0.8178, 0.7089], ["O", 0.2042, 0.4036, 0.8536], ["Tb", 0.7026, 0.6521, 0.927], ["Tb", 0.6687, 0.0654, 0.7418], ["La", 0.3471, 0.0085, 0.7415], ["Tb", 0.2228, 0.6129, 0.8642], ["O", 0.6236, 0.7867, 0.6507], ["O", 0.3856, 0.586, 0.7111], ["O", 0.0183, 0.6228, 0.8541], ["O", 0.6692, 0.477, 0.7015], ["O", 0.5665, 0.0169, 0.9643], ["O", 0.6922, 0.7926, 0.9626], ["Tb", 0.804, 0.4879, 0.8747], ["Tb", 0.6005, 0.3994, 0.7496], ["O", 0.107, 0.977, 0.7438], ["O", 0.1679, 0.2272, 0.7997], ["Tb", 0.6782, 0.1889, 0.9293], ["O", 0.659, 0.3307, 0.9602], ["O", 0.8974, 0.6595, 0.9071], ["O", 0.9999, 0.0374, 0.6482], ["Tb", 0.1517, 0.1383, 0.9263], ["Tb", 0.3951, 0.8941, 0.9364], ["La", 0.9242, 0.3811, 0.7772], ["Tb", 0.4794, 0.3074, 0.9341], ["O", 0.6815, 0.873, 0.716], ["O", 0.1615, 0.8641, 0.6455], ["O", 0.3936, 0.2239, 0.7181], ["O", 0.4634, 0.1127, 0.914], ["Tb", 0.1028, 0.7335, 0.8133], ["O", 0.9869, 0.4519, 0.6507], ["O", 0.4492, 0.4751, 0.7652], ["Tb", 0.6443, 0.9743, 0.6773], ["O", 0.1735, 0.5364, 0.9102], ["O", 0.7289, 0.6426, 0.8519], ["O", 0.1469, 0.4215, 0.762], ["O", 0.048, 0.8939, 0.8203], ["O", 0.0967, 0.1742, 0.7045], ["Tb", 0.0839, 0.6755, 0.9257], ["O", 0.871, 0.6514, 0.6482], ["O", 0.3225, 0.1605, 0.6479], ["O", 0.7408, 0.6501, 0.7535], ["La", 0.1532, 0.0052, 0.6813], ["O", 0.6266, 0.7835, 0.7936], ["Tb", 0.3508, 0.533, 0.9361], ["O", 0.4423, 0.682, 0.8492], ["La", 0.2321, 0.2628, 0.7496], ["O", 0.2999, 0.694, 0.6481], ["O", 0.2076, 0.372, 0.6483], ["O", 0.4613, 0.4395, 0.8246], ["La", 0.2577, 0.111, 0.8238], ["O", 0.4274, 0.1836, 0.7784], ["Tb", 0.6369, 0.8413, 0.8727], ["Tb", 0.2833, 0.4529, 0.8077], ["O", 0.4858, 0.1973, 0.8485], ["O", 0.735, 0.293, 0.7424], ["Tb", 0.4871, 0.3116, 0.6748], ["O", 0.0454, 0.6421, 0.7692], ["O", 0.2288, 0.6238, 0.8123], ["O", 0.8647, 0.0985, 0.7636], ["O", 0.8399, 0.2498, 0.8178], ["La", 0.8017, 0.3539, 0.69], ["Tb", 0.4468, 0.0059, 0.8701], ["Tb", 0.5578, 0.6966, 0.7476], ["O", 0.6084, 0.9728, 0.9062], ["La", 0.2162, 0.626, 0.7367], ["O", 0.5154, 0.5015, 0.9596], ["Tb", 0.0063, 0.3556, 0.9334], ["Tb", 0.0186, 0.1968, 0.8641], ["O", 0.3048, 0.1592, 0.9606], ["Tb", 0.7771, 0.0261, 0.8082], ["O", 0.1718, 0.3394, 0.9588], ["O", 0.5214, 0.6468, 0.9041], ["O", 0.9829, 0.5535, 0.7093], ["O", 0.9769, 0.1669, 0.9098]]}, "definitions": "The barrier for holes is the channel's valence edge less the insulator's, and that for electrons is the insulator's conduction edge less the channel's. By our own rule, the glass's valence edge passes over one filled level for every 20 anions, which in oxides usually puts it 0.2 to 0.7 eV under the highest, and with nitrogen can put it further. Its conduction edge passes over up to as many empty levels that are spread over fewer than ten atoms.", "run_times": ["r²SCAN and HSE06 on the channel's crystal in our DFT code (4 atoms): 11 s on 16 vCPUs (Intel Xeon).", "melt, quench and vibrations of the glass with PET-MAD, 6 runs (100 atoms): 1,936 to 3,171 s each on 4 vCPUs (AMD EPYC).", "r²SCAN relaxation of the glass in our DFT code, 6 runs (100 atoms): 165 to 871 s each on 16 vCPUs (AMD EPYC, Intel Xeon).", "levels of the glass in our DFT code, once with HSE06 and twice with dielectric-dependent PBE0, 6 runs (100 atoms): 283 to 722 s each on 16 vCPUs (AMD EPYC, Intel Xeon).", "melt and quench of the insulator on the channel with PET-MAD, 10 runs (277 atoms): 1,294 to 1,531 s each on 16 vCPUs (AMD EPYC).", "r²SCAN relaxation of the stack in our DFT code, 10 runs (367 atoms): 445 to 1,188 s each on 16 vCPUs (AMD EPYC, Intel Xeon)."]}